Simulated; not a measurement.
{"material": "amorphous Si₃₁Te₆₉", "family": "selector and phase-change alloys", "design": {"base": "Te", "second": "Si", "second_percent": 31, "third": null, "third_percent": 0, "fourth": null, "fourth_percent": 0}, "nominal_atomic_percent": {"Si": 31.0, "Te": 69.0}, "method": "One cell of this glass, which learned potentials quenched from the melt and DFT then relaxed. One cell's values scatter about the glass's. The melts were cooled under a load, which was chosen to bring six trial glasses near their measured densities. So fast a quench leaves more disorder than a real glass has, and the composition may really crystallise or unmix. VASP then calculated the cells in r²SCAN+rVV10 at one k-point, without spin. A cell counts as relaxed if no force is over 0.15 eV/Å. A learned potential proposes how the ions follow a strain or a field, and directions in which it slides are pinned. That can leave one cell's modulus a fifth too high. The moduli are Voigt's averages, an upper bound. Neighbours are counted within 0.4 Å of the sum of their covalent radii but not across four-membered rings, and their means are over the atoms. The mean bond length averages each kind of bond's median. The formation energy is from the elements' crystals and molecules, whose runs had their own cutoff and k-meshes, with no correction. The electrons' responses are plain r²SCAN's. The spectrum is of independent electrons on a finer mesh, with the empty bands raised by HSE06's shift. Tauc's line is fitted where α is 100,000 to 400,000 per cm. The index is at 1550 nm, from that spectrum alone. The index leaves out the defects' absorption, below the Tauc gap or under 0.25 eV in r²SCAN. A nearly gapless cell's index can be a fifth from the others'.", "check_against_measurements": {"summary": "Against measurements on chalcogenide films and glasses, this method's mean error, and its root-mean-square error in a change, were: density 3% low and 4% (32 cases, and 1 with no value); Young's modulus 14% low and 20% (32 cases); index 7% high and 11% (18 cases); dielectric constant κ 4% high and 24% (8 cases, and 2 with no value); Tauc gap 22% low and 29% (27 cases). Over amorphous materials of all sorts, they were 1% high and 2% for 50 bond lengths, and 1% high and 13% for 53 coordination numbers. Between like materials the Tauc gap did no better than predicting no change. There were too few cases to judge dielectric constant κ. No formation energy or thermal conductivity was compared.", "properties": {"density": {"bar": "met", "least_change_taken_as_resolved": "10%"}, "Young's modulus": {"bar": "missed, with an error in a change of 20%, against a bar of 13% and 44% for predicting no change", "least_change_taken_as_resolved": "22%"}, "refractive index": {"bar": "missed, with an error in a change of 11%, against a bar of 3.5% and 22% for predicting no change", "least_change_taken_as_resolved": "13%"}, "mean bond length": {"bar": "missed, with an error in a change of 2.7% among films, against a bar of 2% and 22% for predicting no change", "least_change_taken_as_resolved": "4%"}, "mean coordination number": {"bar": "missed, with an error in a change of 13% (15% among films), against a bar of 10% and 69% for predicting no change", "least_change_taken_as_resolved": "17%"}}, "failed": {"Tauc gap, between like materials": "an error in a change of 29%, against a bar of 9% and 24% for predicting no change"}}, "atoms_in_the_cell": {"Si": 31, "Te": 69}, "density_g_per_cm3": 4.4, "youngs_modulus_gpa": 13.57, "mean_coordination": 2.66, "mean_bond_length_angstrom": 2.555, "formation_energy_ev_per_atom": 0.03, "static_dielectric_constant": 11.26, "refractive_index": 3.001, "tauc_gap_ev": 1.036, "bulk_modulus_gpa": 10.009, "shear_modulus_gpa": 5.326, "electronic_dielectric_constant": 8.284, "hse06_gap_between_levels_at_gamma_ev": 1.059, "failures": [], "structure_from_the_learned_potential": {"cubic_cell_side_angstrom": 15.258, "positions_angstrom": {"Si": [[14.003, 3.246, 11.796], [15.149, 4.077, 4.641], [1.484, 6.39, 7.136], [8.768, 10.607, 11.35], [1.698, 0.844, 5.001], [9.034, 5.216, 4.469], [12.702, 11.663, 14.635], [4.473, 6.372, 5.928], [7.479, 14.818, 0.334], [2.522, 2.909, 12.405], [13.486, 11.628, 4.728], [7.411, 11.269, 9.519], [7.51, 12.401, 5.929], [6.357, 11.992, 2.301], [5.001, 4.838, 12.471], [7.283, 2.833, 15.017], [1.21, 12.029, 12.151], [12.154, 11.803, 10.418], [5.678, 14.081, 7.72], [13.425, 11.903, 12.422], [13.495, 12.107, 8.49], [7.289, 6.727, 4.614], [13.713, 1.461, 2.489], [11.229, 3.029, 10.149], [13.39, 9.411, 1.51], [14.977, 10.371, 7.925], [5.302, 0.035, 0.993], [1.46, 12.923, 10.006], [9.568, 3.453, 6.954], [14.623, 13.538, 3.989], [5.487, 8.601, 11.582]], "Te": [[2.73, 5.18, 13.524], [1.927, 1.316, 14.293], [1.935, 8.143, 1.135], [8.985, 0.394, 2.141], [1.099, 7.02, 9.561], [8.792, 10.831, 7.455], [7.599, 9.041, 12.943], [7.56, 3.209, 8.431], [9.662, 2.981, 0.701], [1.059, 1.247, 2.5], [14.96, 11.032, 0.426], [4.779, 13.854, 3.022], [12.795, 4.994, 10.459], [3.369, 8.747, 12.985], [8.516, 12.093, 3.634], [3.756, 0.464, 7.888], [14.962, 13.837, 13.101], [3.191, 14.593, 10.55], [4.798, 2.568, 11.405], [8.583, 2.768, 4.743], [11.869, 10.465, 3.213], [10.958, 9.547, 10.592], [6.574, 7.362, 6.907], [14.43, 5.924, 6.198], [11.338, 1.917, 7.89], [12.764, 15.225, 4.253], [13.988, 8.235, 8.92], [14.719, 14.192, 9.133], [2.078, 10.938, 8.56], [2.705, 8.15, 5.787], [3.235, 4.579, 7.209], [6.65, 13.612, 10.027], [1.32, 13.683, 5.586], [3.414, 11.529, 13.336], [5.202, 5.777, 3.584], [9.436, 12.692, 12.637], [1.772, 4.459, 3.12], [0.49, 13.73, 1.748], [3.952, 14.751, 14.139], [11.947, 12.508, 6.537], [5.05, 12.011, 6.361], [7.681, 14.863, 6.413], [10.27, 5.116, 13.764], [12.916, 0.826, 0.127], [11.569, 13.605, 0.612], [12.741, 5.901, 14.571], [10.562, 5.729, 6.418], [8.924, 3.968, 10.734], [9.472, 5.928, 2.095], [14.506, 3.762, 14.256], [13.026, 3.765, 3.193], [6.924, 5.172, 14.106], [11.58, 9.356, 14.959], [5.301, 9.9, 9.453], [8.629, 8.434, 3.333], [10.443, 13.64, 10.236], [5.438, 9.653, 2.684], [12.333, 1.355, 11.678], [15.036, 9.98, 12.034], [0.873, 2.746, 10.526], [14.806, 7.441, 2.339], [4.091, 1.484, 5.003], [2.764, 10.519, 2.287], [7.201, 12.329, 15.167], [7.728, 0.872, 13.448], [15.088, 9.887, 5.456], [5.445, 6.321, 10.501], [0.158, 2.24, 6.384], [5.356, 2.518, 1.386]]}}, "structure_relaxed_by_dft": {"cubic_cell_side_angstrom": 15.399, "positions_angstrom": {"Si": [[14.127, 3.208, 11.996], [15.144, 4.016, 4.803], [1.492, 6.487, 7.089], [8.841, 10.724, 11.389], [1.783, 0.928, 5.135], [9.072, 5.089, 4.5], [12.638, 11.969, 14.617], [4.481, 6.468, 5.844], [7.59, 14.955, 0.299], [2.497, 2.937, 12.71], [13.503, 11.757, 4.908], [7.461, 11.309, 9.546], [7.527, 12.412, 5.975], [6.543, 12.104, 2.306], [5.036, 4.868, 12.735], [7.428, 2.847, 15.17], [1.227, 12.208, 12.183], [12.234, 12.03, 10.475], [5.638, 14.092, 7.809], [13.497, 12.159, 12.451], [13.624, 12.291, 8.594], [7.385, 6.646, 4.651], [13.85, 1.486, 2.504], [11.317, 2.983, 10.3], [13.575, 9.775, 1.504], [15.087, 10.514, 8.061], [5.431, 0.037, 1.007], [1.52, 13.068, 10.046], [9.59, 3.384, 7.089], [14.624, 13.62, 4.127], [5.551, 8.683, 11.64]], "Te": [[2.789, 5.181, 13.845], [1.87, 1.231, 14.49], [1.908, 8.576, 0.89], [9.14, 0.383, 2.078], [1.163, 7.094, 9.514], [8.794, 10.81, 7.465], [7.699, 9.098, 12.943], [7.633, 3.146, 8.629], [9.846, 2.969, 0.632], [1.157, 1.438, 2.651], [15.023, 11.447, 0.16], [4.985, 13.986, 3.041], [12.938, 4.919, 10.581], [3.408, 8.941, 12.984], [8.638, 12.154, 3.733], [3.776, 0.43, 8.042], [15.112, 14.042, 13.127], [3.171, 14.799, 10.697], [4.773, 2.577, 11.714], [8.601, 2.643, 4.886], [11.992, 10.769, 3.165], [11.1, 9.741, 10.692], [6.589, 7.306, 6.922], [14.551, 6.037, 6.145], [11.391, 1.873, 8.037], [12.88, 0.003, 4.277], [14.166, 8.318, 9.01], [14.962, 14.357, 9.091], [2.085, 11.057, 8.607], [2.672, 8.217, 5.645], [3.213, 4.662, 7.103], [6.515, 13.571, 10.148], [1.409, 13.849, 5.427], [3.4, 11.686, 13.43], [5.26, 5.893, 3.509], [9.448, 12.856, 12.644], [1.649, 4.145, 3.103], [0.602, 13.35, 2.056], [4.026, 14.945, 14.327], [11.989, 12.648, 6.707], [5.047, 12.05, 6.345], [7.7, 14.858, 6.564], [10.495, 5.171, 13.918], [13.095, 0.891, 0.129], [11.501, 13.932, 0.478], [12.97, 5.956, 14.665], [10.561, 5.646, 6.487], [9.044, 3.979, 10.879], [9.606, 5.89, 2.154], [14.661, 3.713, 14.47], [13.093, 3.757, 3.289], [7.035, 5.18, 14.271], [11.792, 9.576, 15.076], [5.382, 9.878, 9.457], [8.867, 8.347, 3.502], [10.456, 13.803, 10.235], [5.654, 9.766, 2.712], [12.46, 1.306, 11.841], [15.106, 10.188, 12.186], [0.897, 2.851, 10.781], [15.051, 7.887, 2.34], [4.186, 1.453, 5.164], [3.027, 10.703, 2.27], [7.354, 12.449, 15.306], [7.779, 0.879, 13.552], [15.09, 9.998, 5.592], [5.406, 6.329, 10.721], [0.141, 2.226, 6.542], [5.523, 2.506, 1.45]]}}, "run_times": ["melt and quench on a learned NEP in LAMMPS, and an anneal on PET-MAD-S 1.6, 6 runs (100 atoms): 1,077 to 1,405 s each on 4 vCPUs (AMD EPYC).", "r²SCAN+rVV10 relaxation in VASP, 6 runs (100 atoms): 522 to 2,433 s each on 16 vCPUs (AMD EPYC, Intel Xeon).", "r²SCAN response to a field in VASP, 4 runs (100 atoms): 2,387 to 3,857 s each on 16 vCPUs (AMD EPYC).", "r²SCAN+rVV10 force constants in VASP, 4 runs (100 atoms): 604 to 916 s each on 16 vCPUs (AMD EPYC, Intel Xeon).", "r²SCAN+rVV10 elastic constants in VASP, 6 runs (100 atoms): 833 to 2,033 s each on 16 vCPUs (AMD EPYC, Intel Xeon).", "HSE06 levels in VASP, 4 runs (100 atoms): 174 to 282 s each on 16 vCPUs (AMD EPYC, Intel Xeon).", "r²SCAN optical spectrum in VASP, 4 runs (100 atoms): 608 to 841 s each on 16 vCPUs (AMD EPYC)."]}